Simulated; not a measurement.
{"formula": "AlRhO2", "space_group": "P6_3/mmc", "property": "orbital make-up of the electronic states", "method": {"name": "r²SCAN, with Löwdin's projections of the states", "program": "our DFT code", "known_error": "In our tests on 61 crystals, our DFT code and VASP agreed within 0.05 eV on a centre and 1 point on a share nine times in ten, but another choice of orbitals often changes a share by 10 to 60% of itself, and typically moves a centre by 0.1 eV, or by 0.3 for an early metal's d and 0.7 for a metal's p."}, "notes": ["Our DFT code projects the states on free atoms' orbitals, made orthogonal by Löwdin's method, and our own script averages over energy, so counts and shares are approximate.", "A shell's centre is the mean energy of the middle 80% of its filled states, over all its element's atoms, and its marks are the means around their 10% and 90% points. Its count includes its share of the bonds, so a formally empty shell has one too.", "What a shell has below the lowest energy that is counted, as in the 2s bands of N, O and F, is left out, so its count can be short.", "Energies are from the Fermi level, and states are counted down to −12 eV. A shell may have gaps between its marks, so its centre is a mean and needn't be a level. Weight in a distant band can pull a mark far out, and the centre too.", "Densities of states are of both spins, and are converged to about 5%, except beside narrow peaks and in dips. Those at the Fermi level are averaged over about 0.1 eV, so beside a steep edge they take in its tail.", "The rest of the states lies in shells that aren't named, such as most elements' outer s, or in no orbital, as between the atoms. Most metals' empty p shells aren't projected on, so their neighbours' counts and shares take in part of that weight.", "The remaining notes are on the crystal's structure and ground state.", "Without a U, r²SCAN can turn an insulating oxide or halide with moments into a metal.", "r²SCAN can give a metal moments that are too large, or that the real one lacks, and can choose the wrong order."], "caution": "The crystal's structure or ground state is in some doubt; see the notes after the results.", "values": {"filled_shells": {"Al 3p": {"electrons_per_atom": 0.6, "centre_eV": -6.01, "lower_mark_eV": -7.6, "upper_mark_eV": -3.3}, "Rh 4d": {"electrons_per_atom": 7.9, "centre_eV": -2.05, "lower_mark_eV": -4.8, "upper_mark_eV": -0.3}, "O 2p": {"electrons_per_atom": 5.1, "centre_eV": -5.05, "lower_mark_eV": -7.7, "upper_mark_eV": -2.8}}, "states_at_the_fermi_level_per_eV_per_atom": 0.46, "mean_states_per_eV_per_atom_in_ranges_from_the_fermi_level": {"−1.5 to 0 eV": 0.63, "−0.3 to 0 eV": 0.66, "0 to 0.3 eV": 0.4, "0 to 1.5 eV": 0.19}, "shares_at_the_fermi_level_percent": {"Rh 4d": 87, "O 2p": 9, "the rest": 3}, "states_at_the_fermi_level_per_eV_per_atom_of_its_element": {"Al 3p": 0.007, "Rh 4d": 1.59, "O 2p": 0.082}}, "structure": {"cell": {"a": 2.775, "c": 12.056}, "sites": [["Al", "2a", 0, 0, 0], ["Rh", "2c", "1/3", "2/3", 0.25], ["O", "4f", "1/3", "2/3", 0.081]], "relaxed_in": "r²SCAN", "starting_structure": "a calculated one from the Alexandria database"}, "ground_state": {"method": "r²SCAN", "program": "our DFT code", "energy_above_hull_meV_per_atom": 95, "magnetic_order": "ferromagnetic", "kind_of_order_is_decided_in_this_method": false}, "notes_on_the_results": {"notes": ["Within 1.5 eV of the Fermi level the density of states, per eV and atom and averaged over about 0.1 eV, is highest (0.76) at −0.30 eV. It stays above half of that from −2.33 to +0.23 eV, which reaches beyond those 1.5 eV. Within 1.5 eV of the Fermi level it is lowest (0.095) at +1.20 eV.", "The remaining notes are on the crystal's structure and ground state.", "The magnetic order is undecided, since the lowest states are too close to rank with confidence."]}, "run_times": {"this_property": ["Our DFT code, r²SCAN single point with density of states (8 atoms, 675 k-points, 4,374-point k-mesh for the density of states, spin-polarised): 14 s on 16 vCPUs (AMD EPYC)."]}}